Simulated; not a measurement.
{"formula": "TaAuZn2", "space_group": "P4mm", "property": "Bader charges", "method": {"name": "r²SCAN, with Bader's analysis of the density", "program": "our DFT code", "known_error": "In our tests on over 100 crystals, our DFT code's and VASP's mean charges of an element differed by 0.01 e in the median, and by about 0.3 e at most, in perchlorates, where our DFT code's match a calculation with all the electrons."}, "notes": ["Sites are numbered by element in the order of the structure's list, and are given only where an element's atoms differ by 0.05 e or more.", "A Bader charge is not an oxidation state: in a salt it's usually smaller, and in an alloy it also counts how the atoms share the space.", "Our own script averages the atoms' charges, and gives any maximum of the density on a bond between two like atoms of a non-metal or metalloid to those atoms.", "Electrons between the atoms, as in an electride, count as an atom's unless the density has a maximum there.", "The values leave out spin–orbit coupling."], "values": {"mean_charges_e": {"Ta": 0.84, "Au": -0.82, "Zn": -0.01}, "charges_of_unlike_sites_e": {"Zn1": 0.26, "Zn2": -0.29}, "mean_basin_volumes_Å3": {"Ta": 15.7, "Au": 19.6, "Zn": 13.6}}, "structure": {"cell": {"a": 2.911, "c": 7.361}, "sites": [["Ta", "1a", 0, 0, 0], ["Au", "1b", 0.5, 0.5, 0.2787], ["Zn", "1a", 0, 0, 0.5249], ["Zn", "1b", 0.5, 0.5, 0.7482]], "relaxed_in": "r²SCAN", "starting_structure": "a calculated one from the Alexandria database"}, "ground_state": {"method": "r²SCAN", "program": "our DFT code", "energy_above_hull_meV_per_atom": 86, "magnetic_order": "none"}, "run_times": {"this_property": ["Our DFT code, r²SCAN single point with Bader charges (4 atoms, 3,380 k-points): 21 s on 4 vCPUs (AMD EPYC)."]}}